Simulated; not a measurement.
{"formula": "MgCdSn2As4", "space_group": "I-4", "property": "point defect", "of": {"defect": "interstitial H"}, "method": {"name": "r²SCAN+rVV10 supercell at one k-point, searched from several starting structures in PBEsol, corrected for its size, and set against HSE06's band edges", "program": "VASP 6.6.1, with our DFT code for the band edges and the permittivity, and pydefect 0.10.1 for the correction", "known_error": "Hydrogen's levels were 0.07 eV from measured ones on average in eight semiconductors; formation energies were 0.5 eV off for Schottky and Frenkel pairs, nearly all in halides, and a like calculation of neutral oxygen vacancies was 0.8 eV off."}, "notes": ["Charges from +1 to −1 were calculated, in a supercell of 48 atoms whose images lie 11.3 Å apart. There, at one mean-value k-point, away from Γ, VASP relaxed ten defect structures with PBEsol, and then, with r²SCAN+rVV10, the best at each charge that the defect held. A relaxation stops, often at its first step in the second functional, once it is predicted to gain under 4 meV more in the first or 8 meV in the second, and that gain is counted. One that runs out of steps may have up to 50 meV left. The size correction (after Kumagai and Oba) uses a static permittivity of 13.8 to 14.3 by axis.", "H₂ is taken as no richer than at 1000 K and 1 bar, and all else is at 0 K.", "Only its likeliest places were calculated, so a lower one may have been missed. Only the nearest neighbours are listed, so longer bonds may be left out."], "caution": "The crystal's structure or ground state is in some doubt; see the notes after the results.", "structure": {"cell": {"a": 6.094, "c": 11.909}, "sites": [["Mg", "2a", 0, 0, 0], ["Cd", "2c", 0, 0.5, 0.25], ["Sn", "2b", 0, 0, 0.5], ["Sn", "2d", 0, 0.5, 0.75], ["As", "8g", 0.2469, 0.2521, 0.8765]], "relaxed_in": "r²SCAN+rVV10", "starting_structure": "a calculated one from the Open Quantum Materials Database"}, "values": {"host_band_gap_eV": 0.84, "stable_charges": [1, 0], "transition_levels": [{"charges": "+1/0", "above_valence_band_eV": 0.83, "below_conduction_band_eV": 0.01, "kind": "shallow donor"}], "formation_energy_with_fermi_level_at_valence_band_top_eV": {"+1": 0.83, "0": 1.67, "-1": 2.7}, "formation_energy_with_fermi_level_in_mid_gap_eV": 1.25, "growth_for_these_energies": {"favours_the_defect": "most", "chemical_potentials_from_elements_at_0_K_eV": {"H": -0.71}, "in_equilibrium_with": ["H₂ gas at 1000 K and 1 bar"]}}, "ground_state": {"method": "r²SCAN+rVV10", "program": "our DFT code", "energy_above_hull_meV_per_atom": 0, "magnetic_order": "none"}, "notes_on_the_results": {"notes": ["Aligned by the mean electrostatic potential, HSE06's valence-band top lies 0.16 eV below r²SCAN+rVV10's, and its conduction-band bottom 0.15 eV above r²SCAN+rVV10's, whose gap is 0.53 eV with the supercell's settings. These values leave out spin–orbit coupling, which narrows the ground state's gap by 0.08 eV. Unless it is said below, a deep level stays put while those edges move, so its depth changes by that edge's shift.", "The level (+1/0) is shallow: no deeper state of its electron was found by a search that began in PBEsol, and a hydrogen-like model with a calculated band mass of 0.077 free-electron masses binds it by under 0.01 eV. No negative state was found to be stable in the gap (though the crossing (+1/−1) lies only 0.10 eV inside the conduction band).", "At a charge of +1, it has 1 As at 1.56 Å.", "At a charge of −1 it or the atoms near it can rearrange, but the best such structure that was found misses being stable by 0.20 eV where it comes nearest: it has 1 Sn at 1.87 Å and 1 Mg at 2.12 Å.", "The remaining notes are on the crystal's structure and ground state.", "At its size, the gap in r²SCAN+rVV10 is typically 20 to 40% too narrow, by our tests, and can be under half the real one."]}, "run_times": {"this_property": ["Our DFT code, r²SCAN single point, 2 runs (8 atoms): 11 s (4×4×4 k-mesh) and 19 s (200 k-points) on 4 vCPUs (AMD EPYC).", "Our DFT code, r²SCAN single point with band energies, 3 runs (8 atoms, 5×5×5 k-mesh): from 12 s (bands at 3 k-points) to 30 s (bands at 97 k-points) on 4 vCPUs (AMD EPYC), summing to 56 s.", "Our DFT code, HSE06 single point (8 atoms, 75 k-points): 43 s on 16 vCPUs (AMD EPYC).", "Our DFT code, r²SCAN DFPT Γ-point phonons, permittivity and Born charges with their ground state (8 atoms, 200 k-points, further k-points of its own for the field's response): 2.8 min on 16 vCPUs (AMD EPYC).", "pydefect, finite-size charge corrections, 12 runs: 2 to 3 s each on 4 vCPUs, summing to 28 s.", "Its runs, timed or not, include those on the perfect crystal, and any on an element, but not those behind its hull of competing phases."]}}